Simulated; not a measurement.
{"material": "amorphous Si₁₀As₅Te₅₀S₃₅", "nominal_atomic_percent": {"As": 5.0, "S": 35.0, "Si": 10.0, "Te": 50.0}, "how_its_cells_were_made": "A learned potential (a NEP) cooled 6 melts of about 100 atoms (starting temperature 1200 K) at 0.7 K/ps, under 0.3 GPa, and another, PET-MAD, annealed them. VASP, in r²SCAN+rVV10 without spin, then relaxed each glass's atoms and volume at 0 K. The melts were cooled under a load, which was chosen to bring six trial glasses near their measured densities. So fast a quench leaves more disorder than a real glass has, and the composition may really crystallise or unmix.", "caution": "Some of these results are doubtful; see the notes after them.", "cell": "Number 1 of 6. One cell's values scatter about the glass's.", "atoms_in_the_cell": {"As": 4, "S": 35, "Si": 10, "Te": 50}, "structure": {"method": "A learned potential's quench, last relaxed in r²SCAN+rVV10 by our DFT code.", "cubic_cell_side_angstrom": 14.681, "positions_angstrom": {"As": [[12.9, 10.79, 1.06], [9.73, 11.12, 11.25], [6.22, 13.3, 4.46], [14.58, 1.92, 8.35]], "S": [[5.3, 0.46, 5.32], [7.35, 6.15, 0.16], [12.81, 7.28, 13.29], [9.47, 1.38, 5.92], [10.15, 11.43, 13.48], [0.47, 10.85, 1.07], [12.55, 12.94, 1.79], [11.66, 9.92, 10.71], [7.92, 14.41, 3.38], [10.58, 7.74, 8.14], [11.09, 0.19, 14.04], [11.32, 5.09, 10.94], [12.09, 0.63, 4.22], [7.43, 12.56, 6.31], [13.35, 12.78, 12.99], [11.29, 4.72, 14.6], [14.21, 4.12, 9.0], [0.33, 13.27, 7.18], [9.54, 11.14, 8.24], [12.08, 3.43, 6.42], [7.66, 4.8, 10.31], [13.93, 0.89, 10.27], [10.57, 13.29, 10.82], [12.05, 1.77, 10.35], [10.47, 12.43, 5.07], [11.64, 13.99, 7.65], [12.43, 10.1, 3.2], [10.41, 8.01, 1.1], [13.26, 6.81, 2.12], [6.08, 9.73, 1.44], [2.69, 12.5, 9.9], [10.63, 3.66, 3.18], [12.59, 10.51, 7.33], [10.78, 7.53, 4.61], [13.98, 3.98, 12.47]], "Si": [[12.32, 5.26, 12.81], [11.03, 2.4, 4.85], [12.99, 14.06, 14.67], [11.93, 6.68, 0.46], [10.87, 14.42, 5.71], [11.23, 13.14, 12.79], [11.1, 12.02, 7.07], [12.92, 3.7, 10.63], [11.09, 9.71, 8.66], [11.7, 8.14, 2.8]], "Te": [[2.54, 13.84, 6.43], [2.36, 7.72, 2.58], [0.62, 9.89, 12.28], [9.05, 7.95, 11.61], [7.8, 3.59, 13.33], [5.67, 13.18, 13.91], [8.77, 4.96, 6.52], [6.1, 0.72, 10.96], [0.24, 0.96, 14.63], [2.71, 3.14, 4.78], [3.05, 12.46, 14.02], [0.84, 12.6, 2.75], [8.64, 12.92, 1.6], [8.16, 10.45, 2.57], [2.51, 0.0, 11.01], [3.46, 11.87, 2.81], [5.33, 3.97, 9.94], [4.67, 2.35, 2.93], [6.07, 0.81, 8.02], [2.71, 6.32, 7.57], [3.42, 11.35, 5.54], [7.54, 1.96, 0.89], [0.61, 1.47, 4.22], [5.95, 4.92, 6.51], [3.35, 9.75, 13.1], [3.24, 4.18, 1.2], [6.52, 10.08, 13.8], [13.35, 7.12, 6.2], [2.52, 1.75, 8.88], [8.37, 7.09, 4.05], [8.0, 7.68, 8.59], [8.74, 3.29, 8.78], [0.81, 7.42, 11.18], [3.28, 7.88, 9.78], [5.33, 5.73, 3.97], [7.42, 8.85, 5.98], [6.28, 12.57, 11.05], [6.69, 7.25, 12.91], [3.57, 4.94, 11.8], [13.93, 4.5, 5.28], [14.12, 2.63, 1.96], [8.63, 1.38, 11.87], [8.19, 3.64, 2.96], [5.95, 9.54, 9.12], [4.56, 8.42, 4.19], [1.24, 8.01, 6.0], [0.54, 11.77, 9.17], [3.45, 2.75, 13.51], [3.48, 7.17, 0.16], [5.77, 12.69, 8.06]]}}, "density": {"method": "The volume that VASP's r²SCAN+rVV10 gave after the learned potential's quench.", "known_error": "It was about 4% under the measured density in 32 chalcogenide glasses and films.", "g_per_cm3": 4.24}, "thermal_conductivity": {"method": "Calculated by the harmonic theory of Allen and Feldman, in r²SCAN+rVV10 without spin, by our plane-wave PAW DFT code. That relaxed the cell's atoms again at its volume, to 0.003 eV/Å, and found its force constants by perturbation theory, at 300 eV and Γ. They were interpolated to 4×4×4 wavevectors. The long-ranged forces of the Born charges are left out in this cell, where the filled and empty levels at that k-point, which may be a defect's, lie within 0.5 eV, and the levels there are smeared by 0.05 eV. A mode's diffusivity sums its couplings to the others by the heat flux, and we gave that sum's delta function a Gaussian's standard deviation of 0.42 meV, which is four spacings of the lower half of the modes. The modes have Bose–Einstein statistics, and the structure is frozen at every temperature. Anharmonicity, the long free paths of sound waves, any electrons' heat and a film's interfaces are left out.", "known_error": "It usually reads low, and it failed its check on changes. For about 35 chalcogenide glasses and films at room temperature, it gave a median of about 0.75 of the measured value, and 0.6 to 1.15 for eight in ten. Most bulk selenides read about 0.7, as did Ge₂Sb₂Te₅, the best-measured film, while one laboratory's films and two Te-rich glasses mostly read high. It followed the changes among bulk Ge–Ga–Se glasses, but among like tellurides it did worse than assuming none. Other temperatures are unchecked, and many such glasses soften or crystallise below 600 K.", "cautions": ["Some of these results are doubtful; see the notes after them."], "at_300_k_w_per_m_k": 0.132, "along_x_y_and_z_at_300_k_w_per_m_k": [0.104, 0.136, 0.154], "by_temperature_w_per_m_k": {"100 K": 0.122, "150 K": 0.127, "200 K": 0.13, "250 K": 0.131, "300 K": 0.132, "400 K": 0.132, "500 K": 0.133, "600 K": 0.133}, "notes_on_the_results": {"cautions": ["In this cell, some interpolated modes away from Γ are imaginary, and are left out."]}}, "notes_on_the_results": {"caution": ["Some or all of this glass's cells have partly unmixed, into domains about as wide as a cell. So the values can depend on the cell's size, and needn't be a uniform glass's. "]}, "run_times": ["r²SCAN+rVV10 relaxation, perturbation theory and Allen–Feldman sums in our DFT code (99 atoms): 787 s on 16 vCPUs (AMD EPYC)."]}